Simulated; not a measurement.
{"formula": "TaNb2Rh3", "space_group": "P4/mmm", "property": "electric field gradients and quadrupole couplings", "method": {"name": "r²SCAN", "program": "dft", "known_error": "In our tests on 74 crystals, 83 quadrupole couplings of various elements lay typically 10% from the measured ones, and within 25% four times in five, though small ones can be far off."}, "notes": ["The gradients are for atoms at rest. Vzz is the tensor's principal value of largest size. A coupling is the size of eQVzz/h, for the isotope's tabulated quadrupole moment Q (Stone, IAEA, INDC(NDS)-0833, 2021). A site's number counts its element's sites in the structure's order.", "Spin–orbit coupling is left out, which can move the gradients at and beside Ta. In our tests it moved some heavy elements' by next to nothing, and Bi's in Bi₂Se₃ by over half."], "caution": "Some of these results are doubtful; see the notes after them.", "values": {"sites": {"Ta": {"Vzz_1e21_V_per_m2": null}, "Nb": {"Vzz_1e21_V_per_m2": -1.57, "asymmetry": 0.0, "Vzz_axis": "along c", "isotope": "93Nb", "quadrupole_coupling_size_MHz": 12.1, "highest_NQR_line_MHz": 2.02}, "Rh1": {"Vzz_1e21_V_per_m2": 3.17, "asymmetry": 0.0}, "Rh2": {"Vzz_1e21_V_per_m2": 2.96, "asymmetry": 0.0}}}, "structure": {"cell": {"a": 2.852, "c": 11.528}, "sites": [["Ta", "1a", 0, 0, 0], ["Nb", "2g", 0, 0, 0.3336], ["Rh", "1d", 0.5, 0.5, 0.5], ["Rh", "2h", 0.5, 0.5, 0.1637]], "relaxed_in": "r²SCAN", "starting_structure": "a calculated one from the Alexandria database"}, "ground_state": {"method": "r²SCAN", "program": "dft", "energy_above_hull_meV_per_atom": 29, "magnetic_order": "none"}, "notes_on_the_results": {"notes": ["In 10²¹ V/m², Vzz comes out as −0.21 (asymmetry 0.00) at Ta. That isn't given as a value, since it changes much with the k-points.", "At Nb, a coarser mesh of k-points changes the gradient by 6%.", "By Löwdin's projections, Nb's d orbitals hold 4.23 electrons, and dxy + dx²−y² − (dxz + dyz)/2 − dz² is +0.16, with z along the axis of Vzz. These counts move charge from anions to cations, so they compare only between sites with like neighbours, and to about 0.03 electron. A positive imbalance makes Vzz more positive, but uneven p orbitals, which aren't counted, often outweigh it.", "At Rh1 and Rh2, a coarser mesh of k-points may change the gradient by up to a quarter, or by 0.04 × 10²¹ V/m² where it is small."]}, "run_times": {"this_property": ["r²SCAN single point with electric field gradients (6 atoms, 4,000 k-points): 11 s on 16 vCPUs (AMD EPYC).", "r²SCAN single point with electric field gradients (6 atoms, 1,936 k-points): 21 s on 4 vCPUs (AMD EPYC).", "r²SCAN single point (6 atoms, 864 k-points): 16 s on 4 vCPUs (AMD EPYC).", "Together these used 5.4 vCPU-minutes."]}}